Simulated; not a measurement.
{"formula": "Ca2LaZn2Ge2", "space_group": "R-3m", "property": "one free layer's structure and bands, and the energy to peel it off the crystal", "method": {"name": "r²SCAN+rVV10", "program": "dft", "known_error": "In our tests its exfoliation energies lay within the wide scatter of measurements for three crystals and 35% under the one measurement for a fourth, and of gapless layers only graphene has been compared, whose work function it put 0.3 eV too low."}, "notes": ["The layer's values leave out spin–orbit coupling.", "The layer was relaxed with about 14 Å of vacuum between its images, keeping its symmetry, and wasn't tested for distortions or unstable vibrations. Its cell is converged to about 0.3% by its stress, with any steps made between relaxations in fixed cells.", "The space group and the ground state are the bulk crystal's, as are the sizes of the errors in the later notes, though their warnings about the method hold for the layer too."], "caution": "Some of these results are doubtful; see the notes after them.", "values": {"exfoliation_energy_meV_per_Å2": 63.6, "exfoliation_energy_meV_per_atom": 140, "exfoliation_energy_from_a_better_stacking_meV_per_Å2": 64.1, "layer_band_gap_eV": 0.0, "layer_states_at_fermi_level_per_eV_per_atom": 0.71, "layer_work_function_eV": 3.35, "layer_magnetic_order": "none", "layer_thickness_between_outermost_nuclei_Å": 8.34, "layer_strain_when_freed_percent": 0.2, "layer_spacing_in_the_crystal_Å": 11.84, "shortest_contact_between_layers_Å": 4.15}, "structure": {"free_layer": {"layer_group_in_its_standard_setting": "p-3m1", "cell": {"a": 4.224, "b": 4.224, "gamma": 120.0}, "columns": ["element", "x", "y", "height_Å"], "atoms": [["Ca", 0.0, 0.0, -4.171], ["Ca", 0.0, 0.0, 4.171], ["La", 0.0, 0.0, 0.0], ["Zn", 0.6667, 0.3333, -2.326], ["Zn", 0.3333, 0.6667, 2.326], ["Ge", 0.3333, 0.6667, -2.052], ["Ge", 0.6667, 0.3333, 2.052]], "relaxed_in": "r²SCAN+rVV10"}, "bulk_crystal": {"cell": {"a": 4.216, "c": 35.512}, "sites": [["Ca", "6c", 0, 0, 0.1193], ["La", "3a", 0, 0, 0], ["Zn", "6c", 0, 0, 0.3939], ["Ge", "6c", 0, 0, 0.2718]], "relaxed_in": "r²SCAN+rVV10", "starting_structure": "a calculated one from the Alexandria database"}}, "ground_state": {"method": "r²SCAN+rVV10", "program": "dft", "energy_above_hull_meV_per_atom": 93, "magnetic_order": "none"}, "notes_on_the_results": {"notes": ["Those differ slightly, which adds to the error of any difference between the runs, and can by itself fail a check.", "By an estimate from runs of rigid layers, the crystal would gain 0.6 meV/Å² by sliding its layers to another stacking.", "The shortest contact between the crystal's layers is Ca–Ca, which may be partly a chemical bond, unlike those in the van der Waals crystals of our tests."]}, "run_times": {"this_property": ["r²SCAN+rVV10 single point, 4 runs (7 atoms, 1,014 k-points): 13 to 28 s each on 16 vCPUs, summing to 84 s.", "r²SCAN+rVV10 single point, 4 runs (7 atoms, 169 k-points, cell with vacuum): from 14 s to 81 s (spin-polarised) on 4 vCPUs (AMD EPYC), summing to 3.0 min.", "r²SCAN+rVV10 relaxation in a fixed cell, 3 runs (7 atoms, 169 k-points, cell with vacuum): from 24 s (3 steps) to 41 s (4 steps) on 16 vCPUs (AMD EPYC), summing to 1.8 min.", "r²SCAN+rVV10 single point with band energies (7 atoms, 169 k-points, bands at 100 k-points, cell with vacuum): 17 s on 16 vCPUs (AMD EPYC).", "Together these used 67 vCPU-minutes."]}}